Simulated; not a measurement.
{"material": "amorphous Ge₁₆In₁₂Te₇₂", "family": "selector and phase-change alloys", "design": {"base": "Te", "second": "In", "second_percent": 12, "third": "Ge", "third_percent": 16, "fourth": null, "fourth_percent": 0}, "nominal_atomic_percent": {"Ge": 16.0, "In": 12.0, "Te": 72.0}, "method": "One cell of this glass, which learned potentials quenched from the melt and DFT then relaxed. One cell's values scatter about the glass's. The melts were cooled under a load, which was chosen to bring six trial glasses near their measured densities. So fast a quench leaves more disorder than a real glass has, and the composition may really crystallise or unmix. VASP then calculated the cells in r²SCAN+rVV10 at one k-point, without spin. A cell counts as relaxed if no force is over 0.15 eV/Å. A learned potential proposes how the ions follow a strain or a field, and directions in which it slides are pinned. That can leave one cell's modulus a fifth too high. The moduli are Voigt's averages, an upper bound. Neighbours are counted within 0.4 Å of the sum of their covalent radii but not across four-membered rings, and their means are over the atoms. The mean bond length averages each kind of bond's median. The formation energy is from the elements' crystals and molecules, whose runs had their own cutoff and k-meshes, with no correction. The electrons' responses are plain r²SCAN's. The spectrum is of independent electrons on a finer mesh, with the empty bands raised by HSE06's shift. Tauc's line is fitted where α is 100,000 to 400,000 per cm. The index is at 1550 nm, from that spectrum alone. The index leaves out the defects' absorption, below the Tauc gap or under 0.25 eV in r²SCAN. A nearly gapless cell's index can be a fifth from the others'.", "check_against_measurements": {"summary": "Against measurements on chalcogenide films and glasses, this method's mean error, and its root-mean-square error in a change, were: density 3% low and 4% (32 cases, and 1 with no value); Young's modulus 14% low and 20% (32 cases); index 7% high and 11% (18 cases); dielectric constant κ 4% high and 24% (8 cases, and 2 with no value); Tauc gap 22% low and 29% (27 cases). Over amorphous materials of all sorts, they were 1% high and 2% for 50 bond lengths, and 1% high and 13% for 53 coordination numbers. Between like materials the Tauc gap did no better than predicting no change. There were too few cases to judge dielectric constant κ. No formation energy or thermal conductivity was compared.", "properties": {"density": {"bar": "met", "least_change_taken_as_resolved": "10%"}, "Young's modulus": {"bar": "missed, with an error in a change of 20%, against a bar of 13% and 44% for predicting no change", "least_change_taken_as_resolved": "22%"}, "refractive index": {"bar": "missed, with an error in a change of 11%, against a bar of 3.5% and 22% for predicting no change", "least_change_taken_as_resolved": "13%"}, "mean bond length": {"bar": "missed, with an error in a change of 2.7% among films, against a bar of 2% and 22% for predicting no change", "least_change_taken_as_resolved": "4%"}, "mean coordination number": {"bar": "missed, with an error in a change of 13% (15% among films), against a bar of 10% and 69% for predicting no change", "least_change_taken_as_resolved": "17%"}}, "failed": {"Tauc gap, between like materials": "an error in a change of 29%, against a bar of 9% and 24% for predicting no change"}}, "atoms_in_the_cell": {"Ge": 16, "In": 12, "Te": 72}, "density_g_per_cm3": 5.553, "youngs_modulus_gpa": 18.536, "mean_coordination": 2.78, "mean_bond_length_angstrom": 2.787, "formation_energy_ev_per_atom": -0.041, "refractive_index": 4.242, "tauc_gap_ev": 0.591, "bulk_modulus_gpa": 14.894, "shear_modulus_gpa": 7.17, "hse06_gap_between_levels_at_gamma_ev": 0.66, "failures": ["It gave no response to a field. The electrons didn't reach self-consistency."], "structure_from_the_learned_potential": {"cubic_cell_side_angstrom": 15.052, "positions_angstrom": {"Ge": [[4.894, 10.18, 3.494], [3.341, 13.76, 10.417], [0.435, 1.763, 2.69], [9.245, 2.272, 10.381], [9.848, 13.223, 8.02], [9.025, 0.523, 14.627], [7.829, 9.068, 5.963], [14.195, 8.158, 13.53], [4.861, 6.738, 6.189], [10.624, 6.693, 4.472], [0.716, 11.414, 3.436], [11.764, 7.48, 1.226], [14.362, 10.335, 14.788], [3.991, 14.266, 1.874], [11.499, 10.329, 5.634], [7.51, 12.477, 1.351]], "In": [[0.978, 14.14, 13.935], [6.731, 0.882, 8.798], [5.665, 12.689, 7.285], [12.815, 0.72, 0.36], [13.608, 13.134, 7.498], [7.751, 4.242, 13.282], [10.227, 11.321, 13.997], [12.288, 10.572, 10.746], [0.186, 3.208, 6.198], [3.832, 3.139, 4.025], [9.097, 8.115, 12.157], [7.58, 4.78, 5.288]], "Te": [[13.575, 5.255, 7.1], [6.538, 6.305, 14.718], [14.623, 13.883, 1.329], [2.417, 7.58, 5.786], [14.591, 1.732, 9.426], [9.925, 14.573, 5.779], [3.436, 7.772, 2.433], [11.234, 2.92, 12.208], [6.485, 10.121, 1.332], [6.95, 1.58, 13.028], [6.012, 7.571, 8.345], [0.811, 8.828, 2.481], [11.82, 13.946, 9.521], [9.774, 8.676, 14.844], [9.804, 5.651, 2.209], [5.038, 4.058, 6.484], [8.677, 1.888, 6.925], [13.188, 6.674, 4.19], [1.16, 13.901, 6.842], [10.192, 3.903, 14.603], [7.99, 13.145, 13.896], [1.814, 7.779, 8.54], [8.067, 4.714, 10.491], [1.699, 11.302, 5.988], [2.012, 11.119, 13.985], [10.259, 0.034, 1.993], [10.662, 6.207, 10.904], [10.076, 12.315, 2.031], [5.428, 3.917, 1.889], [7.619, 13.311, 9.44], [3.89, 5.167, 13.373], [3.833, 6.358, 9.708], [14.096, 10.578, 8.599], [9.696, 5.904, 6.717], [13.573, 6.118, 14.956], [1.257, 4.283, 3.802], [12.857, 9.895, 1.877], [10.918, 2.839, 8.358], [12.355, 12.661, 4.945], [1.421, 5.208, 11.883], [2.989, 1.255, 11.459], [6.438, 7.298, 4.182], [12.868, 11.981, 13.221], [1.012, 10.644, 11.404], [13.593, 4.267, 9.741], [13.815, 0.927, 5.255], [9.8, 9.22, 3.929], [5.323, 10.462, 10.722], [13.067, 3.163, 1.788], [2.811, 0.466, 3.829], [5.348, 2.504, 10.77], [1.92, 2.301, 8.167], [9.947, 10.589, 7.697], [14.891, 1.899, 13.483], [2.639, 5.37, 0.817], [3.714, 14.979, 14.396], [6.337, 7.916, 12.429], [11.223, 0.19, 13.042], [4.928, 0.274, 6.781], [1.636, 7.849, 12.781], [6.909, 11.492, 5.037], [7.948, 3.183, 3.023], [3.776, 11.005, 8.477], [13.386, 8.65, 6.348], [9.525, 10.697, 11.172], [13.127, 7.828, 11.141], [3.102, 11.798, 2.117], [0.716, 13.531, 11.085], [6.486, 14.513, 2.608], [1.746, 2.502, 0.315], [4.45, 12.413, 12.61], [11.856, 2.64, 4.198]]}}, "structure_relaxed_by_dft": {"cubic_cell_side_angstrom": 15.193, "positions_angstrom": {"Ge": [[4.872, 10.189, 3.488], [3.533, 13.884, 10.497], [0.441, 1.776, 2.741], [9.245, 2.338, 10.546], [9.95, 13.328, 8.159], [9.054, 0.572, 14.766], [7.909, 9.166, 6.078], [14.27, 8.28, 13.67], [4.898, 6.867, 6.157], [10.73, 6.717, 4.505], [0.67, 11.53, 3.493], [11.763, 7.622, 1.105], [14.522, 10.433, 14.997], [4.02, 14.319, 1.95], [11.554, 10.397, 5.817], [7.56, 12.571, 1.376]], "In": [[1.087, 14.281, 14.091], [6.773, 0.912, 8.857], [5.819, 12.8, 7.302], [13.026, 0.789, 0.345], [13.769, 13.215, 7.58], [7.827, 4.31, 13.45], [10.375, 11.496, 14.183], [12.339, 10.942, 10.864], [0.276, 3.224, 6.258], [3.854, 3.175, 3.982], [9.14, 8.249, 12.29], [7.593, 4.868, 5.159]], "Te": [[13.684, 5.176, 7.189], [6.572, 6.367, 14.874], [14.774, 14.021, 1.327], [2.473, 7.727, 5.68], [14.891, 1.656, 9.558], [10.055, 14.684, 5.926], [3.4, 7.892, 2.493], [11.353, 2.91, 12.339], [6.398, 10.294, 1.223], [6.991, 1.637, 13.102], [6.068, 7.66, 8.329], [0.78, 8.931, 2.512], [11.965, 14.046, 9.639], [9.738, 8.844, 15.025], [9.957, 5.841, 2.167], [5.078, 4.173, 6.436], [8.781, 1.87, 7.016], [13.296, 6.803, 4.356], [1.187, 13.959, 6.91], [10.306, 3.872, 14.718], [8.086, 13.303, 14.073], [1.821, 7.944, 8.472], [8.152, 4.826, 10.684], [1.666, 11.345, 6.031], [2.106, 11.23, 14.092], [10.319, 0.047, 1.979], [10.83, 6.394, 11.075], [10.2, 12.467, 2.002], [5.494, 3.838, 1.813], [7.707, 13.488, 9.544], [3.829, 5.131, 13.342], [3.824, 6.498, 9.621], [14.201, 10.673, 8.751], [9.807, 5.681, 6.657], [13.51, 6.201, 14.99], [1.267, 4.308, 3.82], [12.897, 9.914, 1.913], [10.992, 2.839, 8.528], [12.376, 12.745, 5.092], [1.406, 5.344, 11.862], [3.154, 1.208, 11.567], [6.532, 7.431, 4.169], [13.033, 12.144, 13.418], [1.059, 10.72, 11.553], [13.715, 4.14, 9.829], [14.078, 0.893, 5.314], [9.889, 9.282, 4.092], [5.338, 10.513, 10.784], [13.16, 3.205, 1.875], [2.847, 0.474, 3.878], [5.431, 2.61, 10.824], [2.014, 2.401, 8.284], [10.029, 10.673, 7.904], [15.082, 1.883, 13.638], [2.485, 5.305, 0.583], [3.828, 15.018, 14.616], [6.367, 7.919, 12.556], [11.283, 0.201, 13.222], [5.031, 0.26, 6.798], [1.592, 7.904, 12.972], [7.113, 11.575, 5.115], [7.958, 3.166, 2.963], [3.869, 11.168, 8.505], [13.42, 8.693, 6.566], [9.559, 10.876, 11.376], [13.185, 8.084, 11.273], [3.066, 11.868, 2.158], [0.885, 13.618, 11.167], [6.519, 14.574, 2.681], [1.845, 2.528, 0.362], [4.556, 12.428, 12.704], [12.021, 2.495, 4.28]]}}, "run_times": ["melt and quench on a learned NEP in LAMMPS, and an anneal on PET-MAD-S 1.6, 6 runs (100 atoms): 867 to 1,264 s each on 4 vCPUs (AMD EPYC).", "r²SCAN+rVV10 relaxation in VASP, 6 runs (100 atoms): 608 to 2,380 s each on 16 vCPUs (AMD EPYC, Intel Xeon).", "r²SCAN response to a field in VASP, with no result, 3 runs: 8,285 to 10,325 s each on 16 vCPUs (AMD EPYC).", "r²SCAN+rVV10 elastic constants in VASP, 6 runs (100 atoms): 800 to 1,812 s each on 16 vCPUs (AMD EPYC, Intel Xeon).", "HSE06 levels in VASP, 4 runs (100 atoms): 182 to 348 s each on 16 vCPUs (AMD EPYC).", "r²SCAN optical spectrum in VASP, 4 runs (100 atoms): 598 to 1,508 s each on 16 vCPUs (AMD EPYC).", "r²SCAN response to a field in VASP (100 atoms): 2,819 s on 16 vCPUs (AMD EPYC).", "r²SCAN+rVV10 force constants in VASP (100 atoms): 935 s on 16 vCPUs (Intel Xeon)."]}